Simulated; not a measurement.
{"formula": "Y2WO6", "space_group": "P2_12_12_1", "property": "spin–orbit splittings at the band edges", "method": {"name": "r²SCAN with spin–orbit coupling", "program": "dft", "known_error": "In our tests on 11 semiconductors with no atom heavier than tellurium, r²SCAN's split-off energies were typically 5% under the measured ones (in Carrier and Wei, arXiv:cond-mat/0403409), while its gaps are usually too narrow, and its spin splittings have had only one test against measurement (Sakano et al., arXiv:1205.3005)."}, "notes": ["The bands, and so the gap, were made self-consistent with spin–orbit coupling, with no atom moved.", "Coordinates of k are in the reciprocal axes of the conventional cell.", "The remaining notes are on the crystal's structure and ground state.", "A real form can lie above another if it is made at high pressure or temperature. DFT can also misrank two forms, as r²SCAN puts rutile above anatase, and hcp Co above bcc.", "In a wide-gap oxide of Ti, V, Nb, Ta, Mo or W, the gap in r²SCAN is typically 0 to 15% below the measured edge of absorption, by our tests."], "structure": {"cell": {"a": 5.22, "b": 9.049, "c": 9.905}, "sites": [["Y", "4a", 0.0196, 0.103, 0.4656], ["Y", "4a", 0.0369, 0.2195, 0.8719], ["W", "4a", 0.0392, 0.495, 0.3471], ["O", "4a", 0.0827, 0.8439, 0.0307], ["O", "4a", 0.1749, 0.9528, 0.2965], ["O", "4a", 0.1831, 0.6374, 0.8194], ["O", "4a", 0.1932, 0.6392, 0.2365], ["O", "4a", 0.2307, 0.1129, 0.0679], ["O", "4a", 0.2525, 0.4102, 0.9936]], "relaxed_in": "r²SCAN", "starting_structure": "a measured one from the Crystallography Open Database"}, "values": {"r²SCAN_gap_without_the_coupling_eV": 3.91, "r²SCAN_gap_with_the_coupling_eV": 3.83, "valence_top_at": "zone-boundary point k = (0, 0.5, 0)", "conduction_bottom_at": "near k = (0.08, 0.5, 0.5)", "valence_spin_splitting_meV": 0, "valence_spin_splitting_coefficient_α_eV_Å": 0.06, "conduction_spin_splitting_meV": 44}, "ground_state": {"method": "r²SCAN", "program": "dft", "energy_above_hull_meV_per_atom": 16, "magnetic_order": "none"}, "notes_on_the_results": {"notes": ["Without the coupling, neither edge is a threefold level that lies clear of the other bands, so no split-off energy is given.", "Spins at the valence edge: the band's two branches lie within 1 meV of each other. Near the zone-boundary point k = (0, 0.5, 0) they part by 2αk, with a linear coefficient α of 0.06 eV Å along [0 1 0] and next to nothing across it. The spins keep mostly to one axis, along [0 1 0]. Their component along it makes up 100% of their squared length, with each direction of k weighted by its splitting squared. Rashba's pattern makes up 0% of the spins' squared length, with the same weights.", "Spins at the conduction edge: the next level's spin isn't opposed to the edge's. The edge and the nearest level with an opposed spin lie 44 meV apart. The edge lies 0.100 Å⁻¹ from the zone-boundary point k = (0, 0.5, 0.5), where time reversal makes them meet, and 11 meV lower than the band there. At that point the level is fourfold, or nearly, so no one linear coefficient describes it.", "The remaining notes are on the crystal's structure and ground state.", "The crystal lies 16 meV per atom above another structure of this formula, one from the Materials Project in space group P2/c."]}, "run_times": {"this_property": ["r²SCAN+SOC single point with band energies (36 atoms, 24 k-points, with a search for the band edges over many further k-points): 5.2 min on 16 vCPUs (AMD EPYC)."]}}